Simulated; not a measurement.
{"film": "amorphous Ga₂O₃", "defect": "an oxygen vacancy", "method": "Plane-wave PAW DFT in VASP 6.6.1, with the potentials In_d, Ga_d_GW, Zn, O and H, at 450 eV, in a periodic amorphous cell of about 72 metal atoms, made self-consistent at the one k-point (¼, ¼, ¼). Each run begins with a rough one in PBEsol, which in a charged cell gives a BRMIX warning, as it starts from neutral atoms. Every run is a single point at a structure that r²SCAN relaxed in our DFT code, in a cell that a learned potential had quenched. A defect's structure is a minimum from a search about one site. It needn't be the lowest there, nor its charge the stable one. The cell has one defect for about 100 O, and a uniform background cancels any charge. Its O are matched to the perfect film's by the least movement, which also names any vacant site, and a distance from the defect is from the nearest of that site and its H. r²SCAN and LAK are meta-GGAs, and HSE06 is a screened hybrid. A shift is a core electron's binding energy, as XPS sees it, less its element's mean in the perfect cell. An initial-state shift has no hole, and is that of the depth of r²SCAN's 1s level, for the metals too. A shift with the hole comes from the cost in total energy of taking an electron from one atom's O 1s, In 3d, Ga 2p or Zn 2p shell and out of the cell, while the valence electrons relax, without spin, and the atoms and the other core electrons are held. That cost less the 1s level's depth is set against its mean over eight O, or two atoms of that metal, drawn at random from the perfect cell, and the difference is added to the initial-state shift. A defect's cell is aligned with the perfect one on the levels of the half of the atoms that lie furthest from the defect. The atoms described are any hydroxyl's O, the nearest metal to any H on metal and, where electrons are trapped, the nearby metal or pair of metals whose spheres gain most s electrons in r²SCAN. Beside an H, those must also match the metals that hold the electrons in our DFT code. If that leaves no O or no metal, the most changed one is added, which is that within 4 Å whose 1s level the defect moves most, up or down. In, Ga and Zn count as bonded to O within 2.65, 2.35 and 2.5 Å, and to H within 2.45, 2.2 and 2.25, and H to O within 1.3.", "film's_making": "The film is modelled by 8 cubic, periodic and stoichiometric cells of 180 atoms, with no surface and no hydrogen of their own. A learned potential cooled each from a melt, at 10 K/ps from 1,900 to 700 K, at no pressure. r²SCAN relaxed the cells to zero pressure, though a cube keeps a shear stress of about 1 GPa, and aged them: it put a vacancy (neutral, and +2) or a proton at each O, or a hydride beside each metal atom, relaxed, undid that and relaxed again, and kept any form that was over 0.04 eV lower with no O–O or metal–metal bond. A wider search can still find lower ones. A sputtered or ALD film isn't made so, and its structure may differ.", "known_errors": "An initial-state shift can have the wrong sign beside a defect: in our first 450 or so defects, r²SCAN's hole added 0.4 to 1.0 eV at a hydroxyl, and took 0.3 to 1.0 eV from a metal with trapped electrons, 0.2 ± 0.1 from a hydride's metal and 0.1 ± 0.2 from an O beside a vacancy. Beside a charged defect that was alone, with no free carriers, the shifts would be roughly 0.2 eV higher for each positive charge and lower for each negative one, which can be 100% of them, and that isn't added. The few drawn atoms leave the zero of the shifts with a hole unsure by about 0.04 eV, or 8% of a shift of 0.5 eV. In five defects' cells, a cutoff of 600 eV or four k-points moved r²SCAN's shifts by at most 0.01 eV, or 2% of their mean size. Between gases, such shifts were within about 5% of those of PySCF with all electrons, though each metal had only two or three gases. No larger cell was tried, and no second code has repeated a film.", "lab_check": "Against hydroxyls' measured O 1s shifts in eight crystalline hydroxides and oxyhydroxides, r²SCAN's were 14% (0.16 eV) off on average, mostly too small, which passes our bar of 25%. LAK's and HSE06's were 12% off. In amorphous InGaZnO₄, ZnGa₂O₄ and ZnAl₂O₄, seven separations of O 1s from a metal's line, less the same in that metal's own oxide, were 92% (0.23 eV) off in r²SCAN, which misses that bar, though the sources themselves scatter by 0.1 to 0.3 eV. The shifts of metal–metal bonds in GaSe and InSe had the right sign and were 33% too small, but are too few for a test. No shift at a vacancy or a hydride was checked.", "series": "XPS shifts: oxygen vacancies in amorphous Ga₂O₃", "cell": {"name": "cell 8, site 129", "atoms_with_no_defect": "Ga72 O108", "side_Å": 12.96, "film's_density_g/cm³": 5.26}, "charge": "+2", "metals_about_the_vacant_site_in_the_perfect_film": "Ga3", "atoms_within_4_Å_of_the_defect_or_described_below,_by_their_numbers_in_this_cell,_xyz_in_Å": "the vacant site: 0.00 0.00 0.00; O 79: 0.78 -1.89 0.31; Ga 16: 0.09 -1.58 -1.40; Ga 32: 0.01 -1.19 1.87; O 104: -0.54 0.55 2.23; O 99: -1.71 -1.14 -1.71; O 151: -1.35 2.38 0.26; O 140: 1.42 -0.75 -2.29; Ga 69: -2.12 1.37 1.65; O 128: 2.89 0.68 -0.66; O 160: -3.05 0.23 0.59; Ga 38: 1.94 2.08 -1.27; O 73: 0.64 1.85 -2.54; Ga 43: -3.01 0.09 -1.28; O 134: 1.40 -0.94 3.00; O 112: 1.50 3.09 0.21; O 126: -1.27 -2.43 2.19; Ga 0: -0.08 3.42 1.06; Ga 3: 0.94 1.16 3.31; Ga 50: 2.31 -3.05 0.38; O 101: -0.34 -3.25 -2.07; Ga 51: 3.31 -0.78 -1.91", "atoms": [{"line": "O 1s of atom 79", "is": "the most changed O within 4 Å", "neighbours_(and_how_many_O_each_metal_has)": "Ga at 1.86 Å (4 O), Ga at 1.87 Å (4 O), Ga at 1.92 Å (4 O)", "from_the_defect_Å": 2.07, "in_the_perfect_film": "Ga at 1.82 Å (4 O), Ga at 1.93 Å (5 O), Ga at 1.95 Å (5 O)", "moved_from_there_Å": 0.48, "initial-state_shift_in_r²SCAN_eV": 1.07, "of_which_the_change_from_the_perfect_film_eV": 1.35, "shift_with_the_hole_eV": {"r²SCAN": 1.13, "LAK": 1.15, "HSE06": 1.18}}, {"line": "Ga 2p of atom 16", "is": "the most changed metal within 4 Å", "neighbours": "O at 1.81, 1.85, 1.87 and 1.88 Å; nearest metal Ga at 2.81 Å", "from_the_defect_Å": 2.11, "in_the_perfect_film": "O at 1.87, 1.93, 1.93, 1.95 and 1.97 Å; nearest metal Ga at 2.86 Å", "moved_from_there_Å": 0.22, "initial-state_shift_in_r²SCAN_eV": 0.61, "of_which_the_change_from_the_perfect_film_eV": 0.73, "shift_with_the_hole_eV": {"r²SCAN": 0.63, "LAK": 0.61, "HSE06": 0.68}}], "other_atoms_within_4_Å": {"columns": "the atom (and its neighbours), its distance from the defect in Å, its initial-state shift in r²SCAN, and the change in that from the perfect film, in eV", "rows": ["Ga 32 (4 O, was 5 O) 2.21 0.47 0.67", "O 104 (Ga3) 2.36 0.95 0.80", "O 99 (Ga3) 2.68 0.85 0.61", "O 151 (Ga3) 2.74 0.62 0.16", "O 140 (Ga3) 2.80 0.18 0.42", "Ga 69 (4 O) 3.02 0.41 0.21", "O 128 (Ga3) 3.04 -0.27 0.34", "O 160 (Ga3) 3.12 0.28 0.14", "Ga 38 (4 O) 3.12 0.42 0.43", "O 73 (Ga3) 3.21 0.76 0.36", "Ga 43 (4 O) 3.27 0.46 0.17", "O 134 (Ga3) 3.44 0.14 0.30", "O 112 (Ga3) 3.44 0.84 0.18", "O 126 (Ga3) 3.51 0.66 0.42", "Ga 0 (4 O) 3.58 0.28 0.08", "Ga 3 (5 O) 3.63 0.32 0.16", "Ga 50 (4 O) 3.85 0.56 0.62", "O 101 (Ga3) 3.87 0.60 0.42", "Ga 51 (6 O) 3.90 -0.15 0.20"]}, "initial-state_shifts_in_r²SCAN_of_the_cell's_107_O": {"mean_change_from_the_perfect_film_of_the_12_within_4_Å_eV": 0.46, "greatest_eV": {"here": 1.07, "at_the_same_sites_in_the_perfect_film": 0.71}, "number_over_+0.8_eV": {"here": 5, "at_the_same_sites_in_the_perfect_film": 0}}, "rough_addition_to_the_shifts_beside_the_defect_if_it_were_alone,_with_no_background_or_free_carriers,_as_a_point_charge_in_the_film's_calculated_static_permittivity_eV": 0.47, "mean_seconds_for_one_hole_on_16_vCPUs,_with_the_last_two_starting_from_r²SCAN's_orbitals": {"the start in PBEsol": 294, "r²SCAN": 391, "LAK": 442, "HSE06": 2876}, "run_times": ["r²SCAN ground state, with core levels and field gradients, in VASP, 2 runs (179 to 180 atoms): 711 to 736 s each on 16 vCPUs (AMD EPYC).", "single points with a core hole in r²SCAN, then LAK, then HSE06, in VASP, 2 runs (179 atoms): 3,406 to 4,604 s each on 16 vCPUs (AMD EPYC).", "LAK ground state, with core levels and field gradients, in VASP (179 atoms): 611 s on 16 vCPUs (Intel Xeon).", "HSE06 ground state, with core levels and field gradients, in VASP (179 atoms): 2,619 s on 16 vCPUs (Intel Xeon)."]}